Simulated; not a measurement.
{"material": "P6₃/mmc Zr(10-10) on Pnma Ir₂Si(001)", "family": "joints between two conductors", "design": {"substrate": "Ir2Si", "film": "Zr", "fit": 1}, "method": "One abrupt interface between two stoichiometric slabs in vacuum, at 0 K, with the film strained to the substrate. Indices are on the axes of each space group's standard setting. Each crystal was relaxed beforehand in r²SCAN+rVV10 in VASP. The learned potential PET-MAD ranked its faces and endings, and with D3 chose the arrangement, and but for magnetic metals and some other magnets set the film's thinning and inner displacements and each slab's far face, which DFT holds as they are. r²SCAN+rVV10 in our DFT code (PAW, 480 eV, dipole correction) relaxed up to 6 Å on each side of the interface, and the same atoms of each slab alone, for up to three pairs of endings. The values are those of the pair with the highest work of separation less the cost of its two cuts, which is the potential's less what the bare slabs gain in DFT.", "check_against_measurements": {"summary": "The works were compared with published values for 30 pairs. The 6 pairs of solid elements, whose values rest on estimated surface energies, were 0.27 J/m² off (root mean square), but the 24 of a metal on a carbide, nitride or boride, mostly measured as liquid drops and then raised by 28% (the median by which the solid metals' calculated surface energies exceed their liquids' measured surface tensions), were 1.3 J/m² too high on average, and their differences hardly beat predicting none (1.15 against 1.26 J/m²). The work functions of 41 faces, nearly all of elements, were 0.31 eV off, and 0.11 eV too low on average. Works between other compounds, and the distance, are unchecked. About a fifth of the library was added after this comparison: most of its magnets, ordered alloys and semimetals, every crystal of over 24 atoms, and those with Pr, Nd or a noble gas.", "properties": {"work of separation": {"bar": "missed, with an error in a change of 1.18 J/m², against a bar of 0.45 and 1.44 for predicting no change", "least_change_taken_as_resolved": "1.45 J/m²"}, "contact potential": {"bar": "missed, with an error in a change of 0.41 eV, against a bar of 0.30 and 0.82 for predicting no change", "least_change_taken_as_resolved": "0.45 eV"}}}, "warnings": ["Nothing tests how far the two crystals would react in time, or whether this interface could be grown. Other faces, endings or oxygen contents can give very different values."], "caution": "Some of these results are doubtful; see the notes after them.", "substrate": {"formula": "Ir2Si", "space_group": "Pnma", "lattice_lengths_A": [5.265, 3.976, 7.646], "face": "(001)", "cells_in_the_ending": 1, "outer_planes_before_relaxing": "IrSi, Ir at 1.0 Å, Ir at 1.7 Å, IrSi at 2.6 Å", "on_the_relaxed_bare_face": "each element's outermost atom lies at a depth of 0.0 Å for Ir and 0.1 Å for Si", "bare_work_function_eV": 5.1}, "film": {"formula": "Zr", "space_group": "P6_3/mmc", "lattice_lengths_A": [3.236, 3.236, 5.14], "face": "(10-10)", "cells_in_the_ending": 1, "outer_planes_before_relaxing": "Zr, Zr at 0.9 Å, Zr at 2.8 Å", "note": "The lattice lengths are the unstrained crystal's, and the bare levels the strained film's.", "bare_work_function_eV": 3.89}, "fit": "5 cells of Zr(10-10) on 4 of Ir₂Si(001), with [0001] along [100], in 83.7 Å² and 146 atoms; the film is strained by +2.4% and −1.7% in the plane and +0.0% along its normal", "values": {"work_of_separation_J_per_m2": 5.71, "shortest_distance_across_A": 2.54, "contact_potential_eV": -1.22}, "standard_errors": {}, "definitions": {"work_of_separation_J_per_m2": "The energy to part the interface into two relaxed slabs, with the film still strained.", "shortest_distance_across_A": "The shortest distance between an atom of the substrate and one of the film.", "contact_potential_eV": "The film's work function less the substrate's, on the bare faces that join."}, "search": ["the learned potential PET-MAD, with D3's dispersion, relaxed 32 placings, and has a work of separation of 5.66 J/m² for this one", "Ir₂Si ends, before relaxing and in one cell of its face, in IrSi, Ir at 1.0 Å, Ir at 1.7 Å, IrSi at 2.6 Å", "Zr ends, before relaxing and in one cell of its face, in Zr, Zr at 0.9 Å, Zr at 2.8 Å"], "other_endings": [], "bonding": "shortest distance across 2.54 Å (Zr–Ir, the film's atom first); contacts within 1.17 times their covalent radii and 0.7 Å of both atoms' shortest: Zr–Ir 38.2 per nm² at 2.54–3.23 Å, Zr–Si 11.9 per nm² at 2.78–3.23 Å", "structure": {"cell_A": [[0.0, 5.265, 0.0], [-15.906, 0.0, 0.0], [0.0, 0.0, 40.96]], "symbols": "Ir Si Ir Ir Si Ir Ir Si Ir Ir Si Ir Ir Si Ir Ir Si Ir Ir Si Ir Ir Si Ir Ir Si Ir Ir Si Ir Ir Si Ir Ir Si Ir Ir Si Ir Ir Si Ir Ir Si Ir Ir Si Ir Ir Si Ir Ir Si Ir Ir Si Ir Ir Si Ir Ir Si Ir Ir Si Ir Ir Si Ir Ir Si Ir Ir Si Ir Ir Si Ir Ir Si Ir Ir Si Ir Ir Si Ir Ir Si Ir Ir Si Ir Ir Si Ir Zr Zr Zr Zr Zr Zr Zr Zr Zr Zr Zr Zr Zr Zr Zr Zr Zr Zr Zr Zr Zr Zr Zr Zr Zr Zr Zr Zr Zr Zr Zr Zr Zr Zr Zr Zr Zr Zr Zr Zr Zr Zr Zr Zr Zr Zr Zr Zr Zr Zr", "substrate_atoms": 96, "positions_from_the_learned_potential_A": [[-10.93, 1.65, 6.67], [-10.93, 4.06, 6.82], [-8.94, 0.07, 7.43], [-8.95, 2.78, 8.16], [-10.94, 1.56, 9.01], [-10.93, 4.4, 9.24], [-8.95, 0.85, 10.28], [-8.95, 3.7, 10.51], [-10.93, 2.5, 11.3], [-10.94, 5.14, 12.02], [-8.95, 1.08, 12.78], [-8.95, 3.48, 12.99], [-10.94, 1.79, 14.12], [-10.94, 4.18, 14.32], [-8.95, 0.12, 15.09], [-8.93, 2.75, 15.79], [-10.94, 1.55, 16.64], [-10.92, 4.42, 16.77], [-8.93, 0.88, 17.89], [-8.92, 3.72, 17.95], [-10.92, 2.61, 18.93], [-11.04, 0.66, 21.0], [-9.0, 1.6, 20.16], [-9.09, 4.29, 20.21], [-6.96, 1.65, 6.67], [-6.96, 4.06, 6.82], [-4.97, 0.07, 7.43], [-4.97, 2.78, 8.16], [-6.96, 1.56, 9.01], [-6.96, 4.4, 9.24], [-4.97, 0.85, 10.28], [-4.97, 3.7, 10.51], [-6.96, 2.5, 11.3], [-6.96, 5.14, 12.02], [-4.97, 1.08, 12.78], [-4.97, 3.48, 12.99], [-6.96, 1.79, 14.12], [-6.96, 4.18, 14.32], [-4.97, 0.12, 15.09], [-4.97, 2.74, 15.84], [-6.94, 1.58, 16.71], [-6.92, 4.43, 16.81], [-4.97, 0.89, 17.97], [-4.97, 3.76, 18.14], [-6.97, 2.64, 19.05], [-7.03, 0.64, 21.13], [-4.98, 1.57, 20.23], [-4.97, 4.12, 20.53], [-2.98, 1.65, 6.67], [-2.98, 4.06, 6.82], [-0.99, 0.07, 7.43], [-0.99, 2.78, 8.16], [-2.98, 1.56, 9.01], [-2.98, 4.4, 9.24], [-0.99, 0.85, 10.28], [-0.99, 3.7, 10.51], [-2.98, 2.5, 11.3], [-2.98, 5.14, 12.02], [-0.99, 1.08, 12.78], [-0.99, 3.48, 12.99], [-2.98, 1.79, 14.12], [-2.98, 4.18, 14.32], [-0.99, 0.12, 15.09], [-1.02, 2.75, 15.79], [-3.01, 1.58, 16.7], [-3.02, 4.43, 16.81], [-1.01, 0.88, 17.89], [-1.03, 3.72, 17.96], [-2.97, 2.64, 19.05], [-2.91, 0.64, 21.12], [-0.94, 1.61, 20.16], [-0.86, 4.28, 20.21], [-14.91, 1.65, 6.67], [-14.91, 4.06, 6.82], [-12.92, 0.07, 7.43], [-12.92, 2.78, 8.16], [-14.91, 1.56, 9.01], [-14.91, 4.4, 9.24], [-12.92, 0.85, 10.28], [-12.92, 3.7, 10.51], [-14.91, 2.5, 11.3], [-14.91, 5.14, 12.02], [-12.92, 1.08, 12.78], [-12.92, 3.48, 12.99], [-14.91, 1.79, 14.12], [-14.91, 4.18, 14.32], [-12.92, 0.12, 15.09], [-12.92, 2.74, 15.79], [-14.91, 1.55, 16.64], [-14.92, 4.42, 16.77], [-12.92, 0.86, 17.91], [-12.93, 3.72, 17.95], [-14.92, 2.61, 18.92], [-14.81, 0.66, 21.0], [-12.93, 1.8, 20.13], [-12.92, 4.22, 20.23], [-3.39, 0.49, 34.29], [-1.8, 3.12, 33.38], [-1.79, 0.5, 31.62], [-0.2, 3.13, 30.68], [-3.38, 0.49, 28.85], [-1.79, 3.12, 27.89], [-1.72, 0.48, 26.13], [-0.26, 3.15, 24.94], [-3.48, 0.35, 23.58], [-2.34, 3.18, 21.97], [-6.58, 0.49, 34.29], [-4.98, 3.12, 33.38], [-4.98, 0.5, 31.62], [-3.38, 3.13, 30.68], [-6.56, 0.49, 28.85], [-4.97, 3.12, 27.89], [-4.98, 0.51, 26.21], [-3.32, 3.07, 25.24], [-6.49, 0.36, 23.59], [-4.98, 2.78, 22.76], [-9.76, 0.49, 34.29], [-8.16, 3.12, 33.38], [-8.16, 0.5, 31.62], [-6.56, 3.13, 30.68], [-9.74, 0.49, 28.85], [-8.15, 3.12, 27.89], [-8.24, 0.49, 26.13], [-6.63, 3.08, 25.25], [-9.45, 0.52, 23.06], [-7.62, 3.18, 21.98], [-12.94, 0.49, 34.29], [-11.34, 3.12, 33.38], [-11.34, 0.5, 31.62], [-9.75, 3.13, 30.68], [-12.92, 0.49, 28.85], [-11.33, 3.12, 27.89], [-11.36, 0.51, 25.9], [-9.69, 3.15, 24.95], [-12.94, 0.53, 22.96], [-11.04, 3.2, 21.87], [-0.21, 0.49, 34.29], [-14.53, 3.12, 33.38], [-14.52, 0.5, 31.62], [-12.93, 3.13, 30.68], [-0.2, 0.49, 28.85], [-14.51, 3.12, 27.89], [-14.51, 0.51, 25.9], [-12.93, 3.14, 24.93], [-0.52, 0.52, 23.04], [-14.82, 3.2, 21.87]], "relaxed_positions_A": [[-10.93, 1.65, 6.67], [-10.93, 4.06, 6.82], [-8.94, 0.07, 7.43], [-8.95, 2.78, 8.16], [-10.94, 1.56, 9.01], [-10.93, 4.4, 9.24], [-8.95, 0.85, 10.28], [-8.95, 3.7, 10.51], [-10.93, 2.5, 11.3], [-10.94, 5.14, 12.02], [-8.95, 1.08, 12.78], [-8.95, 3.48, 12.99], [-10.94, 1.79, 14.12], [-10.94, 4.18, 14.32], [-8.95, 0.12, 15.09], [-8.92, 2.74, 15.8], [-10.93, 1.55, 16.65], [-10.92, 4.41, 16.77], [-8.93, 0.87, 17.89], [-8.91, 3.72, 17.98], [-10.92, 2.61, 18.94], [-11.05, 0.67, 21.02], [-9.01, 1.61, 20.14], [-9.09, 4.29, 20.24], [-6.96, 1.65, 6.67], [-6.96, 4.06, 6.82], [-4.97, 0.07, 7.43], [-4.97, 2.78, 8.16], [-6.96, 1.56, 9.01], [-6.96, 4.4, 9.24], [-4.97, 0.85, 10.28], [-4.97, 3.7, 10.51], [-6.96, 2.5, 11.3], [-6.96, 5.14, 12.02], [-4.97, 1.08, 12.78], [-4.97, 3.48, 12.99], [-6.96, 1.79, 14.12], [-6.96, 4.18, 14.32], [-4.97, 0.12, 15.09], [-4.97, 2.74, 15.84], [-6.93, 1.56, 16.7], [-6.93, 4.42, 16.82], [-4.97, 0.87, 17.98], [-4.97, 3.76, 18.14], [-6.96, 2.62, 19.05], [-7.05, 0.62, 21.11], [-4.97, 1.54, 20.25], [-4.97, 4.07, 20.55], [-2.98, 1.65, 6.67], [-2.98, 4.06, 6.82], [-0.99, 0.07, 7.43], [-0.99, 2.78, 8.16], [-2.98, 1.56, 9.01], [-2.98, 4.4, 9.24], [-0.99, 0.85, 10.28], [-0.99, 3.7, 10.51], [-2.98, 2.5, 11.3], [-2.98, 5.14, 12.02], [-0.99, 1.08, 12.78], [-0.99, 3.48, 12.99], [-2.98, 1.79, 14.12], [-2.98, 4.18, 14.32], [-0.99, 0.12, 15.09], [-1.02, 2.74, 15.8], [-3.01, 1.56, 16.7], [-3.01, 4.42, 16.82], [-1.01, 0.87, 17.89], [-1.03, 3.72, 17.98], [-2.98, 2.62, 19.05], [-2.89, 0.62, 21.11], [-0.93, 1.61, 20.14], [-0.86, 4.29, 20.24], [-14.91, 1.65, 6.67], [-14.91, 4.06, 6.82], [-12.92, 0.07, 7.43], [-12.92, 2.78, 8.16], [-14.91, 1.56, 9.01], [-14.91, 4.4, 9.24], [-12.92, 0.85, 10.28], [-12.92, 3.7, 10.51], [-14.91, 2.5, 11.3], [-14.91, 5.14, 12.02], [-12.92, 1.08, 12.78], [-12.92, 3.48, 12.99], [-14.91, 1.79, 14.12], [-14.91, 4.18, 14.32], [-12.92, 0.12, 15.09], [-12.92, 2.75, 15.79], [-14.92, 1.55, 16.65], [-14.92, 4.41, 16.77], [-12.92, 0.87, 17.91], [-12.92, 3.75, 17.96], [-14.92, 2.61, 18.94], [-14.8, 0.67, 21.02], [-12.92, 1.81, 20.13], [-12.92, 4.25, 20.24], [-3.4, 0.45, 34.31], [-1.8, 3.08, 33.4], [-1.8, 0.45, 31.64], [-0.21, 3.08, 30.7], [-3.38, 0.45, 28.87], [-1.79, 3.08, 27.91], [-1.72, 0.44, 26.14], [-0.25, 3.09, 24.99], [-3.44, 0.39, 23.57], [-2.31, 3.14, 22.01], [-6.58, 0.45, 34.31], [-4.99, 3.08, 33.4], [-4.98, 0.45, 31.64], [-3.39, 3.08, 30.7], [-6.56, 0.45, 28.87], [-4.97, 3.08, 27.91], [-4.97, 0.47, 26.19], [-3.29, 3.07, 25.26], [-6.51, 0.39, 23.58], [-4.98, 2.88, 22.85], [-9.76, 0.45, 34.31], [-8.17, 3.08, 33.4], [-8.16, 0.45, 31.64], [-6.57, 3.08, 30.7], [-9.75, 0.45, 28.87], [-8.16, 3.08, 27.91], [-8.23, 0.44, 26.15], [-6.66, 3.07, 25.26], [-9.51, 0.45, 23.11], [-7.64, 3.14, 22.01], [-12.94, 0.45, 34.31], [-11.35, 3.08, 33.4], [-11.34, 0.45, 31.64], [-9.75, 3.08, 30.7], [-12.93, 0.45, 28.87], [-11.34, 3.08, 27.91], [-11.35, 0.45, 25.94], [-9.7, 3.09, 24.99], [-12.93, 0.51, 23.01], [-11.07, 3.17, 21.92], [-0.22, 0.45, 34.31], [-14.53, 3.08, 33.4], [-14.52, 0.45, 31.64], [-12.93, 3.08, 30.7], [-0.2, 0.45, 28.87], [-14.52, 3.08, 27.91], [-14.5, 0.45, 25.94], [-12.93, 3.1, 24.97], [-0.44, 0.45, 23.11], [-14.78, 3.17, 21.92]], "largest_force_eV_per_A": 0.049}, "notes_on_the_results": {"warnings": ["The joined cell has rearranged, moving an atom of Ir in Ir₂Si by 1.6 Å, and another search could end elsewhere."]}, "run_times": ["structure search with the learned potential PET-MAD and D3 (146 atoms): 202 s on 16 vCPUs (AMD EPYC).", "r²SCAN+rVV10 relaxation of a slab in our DFT code, 3 runs (50 to 146 atoms): 116 to 652 s each on 16 vCPUs (AMD EPYC, Intel Xeon).", "r²SCAN+rVV10 single point of a slab in our DFT code, 3 runs (50 to 146 atoms): 50 to 245 s each on 16 vCPUs (AMD EPYC)."]}